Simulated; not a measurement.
{"formula": "Y4Ir2Zn", "space_group": "R-3m", "property": "plasma frequency and Fermi velocity", "method": {"name": "r²SCAN", "program": "The DFT code and BoltzTraP2 26.3.1", "known_error": "In our tests on 28 metals, its plasma frequencies missed the measured ones by 13% in the median and were mostly too high, most of all in the magnets Fe and FeSn, at 1.7 and 2.6 times the measured."}, "notes": ["BoltzTraP2 interpolated the bands from 144 irreducible k-points. The sums over the Fermi surface are at 300 K, without spin–orbit coupling. The plasma frequency is Drude's, unscreened. All electrons are taken to have one mean free path λ, which isn't calculated. Correlations that make electrons heavier are left out."], "structure": {"cell": {"a": 4.867, "c": 23.567}, "sites": [["Y", "6c", 0, 0, 0.1281], ["Y", "6c", 0, 0, 0.3789], ["Ir", "6c", 0, 0, 0.2517], ["Zn", "3a", 0, 0, 0]], "relaxed_in": "r²SCAN", "starting_structure": "a calculated one from the Alexandria database"}, "values": {"plasma_frequency_eV": 4.09, "rms_fermi_velocity_1e5_m_per_s": 4.66, "resistivity_times_mean_free_path_1e-16_ohm_m2": 14.2, "lowest_plasma_frequency_eV": 4.01, "highest_plasma_frequency_eV": 4.13, "resistivity_times_mean_free_path_along_best_axis_1e-16_ohm_m2": 14.0, "resistivity_times_mean_free_path_along_worst_axis_1e-16_ohm_m2": 14.6}, "ground_state": {"method": "r²SCAN", "program": "dft", "energy_above_hull_meV_per_atom": 34, "magnetic_order": "none"}, "notes_on_the_results": {"notes": ["The plasma frequency is 4.13 eV in the ab plane and 4.01 along c, with a root mean square of 4.09. On their own k-mesh, these sums have 0.68 states per eV and atom at the Fermi level.", "The resistivity times λ is 14.0 × 10⁻¹⁶ Ω m² in the ab plane and 14.6 along c, with a harmonic mean of 14.2."]}, "run_times": {"this_property": ["r²SCAN single point with band energies, 2 runs (7 atoms, 256 k-points): 12 s (bands at 58 k-points) and 14 s (bands at 144 k-points) on 4 vCPUs (AMD EPYC).", "r²SCAN single point with band energies (7 atoms, 256 k-points, bands at 320 k-points): 10 s on 16 vCPUs (AMD EPYC).", "BoltzTraP2, band interpolation and Boltzmann transport, 2 runs (7 atoms, 4 bands): 4 s (58 irreducible k-points) and 4 s (144 irreducible k-points) on 4 vCPUs (AMD EPYC).", "Together these used 4.9 vCPU-minutes."]}}